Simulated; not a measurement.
{"formula": "RbGeIO6", "space_group": "P312", "property": "orbital make-up of the electronic states", "method": {"name": "r²SCAN, with Löwdin's projections of the states", "program": "our DFT code", "known_error": "In our tests on 61 crystals, our DFT code and VASP agreed within 0.05 eV on a centre and 1 point on a share nine times in ten, but another choice of orbitals often changes a share by 10 to 60% of itself, and typically moves a centre by 0.1 eV, or by 0.3 for an early metal's d and 0.7 for a metal's p."}, "notes": ["Our DFT code projects the states on free atoms' orbitals, made orthogonal by Löwdin's method, and our own script averages over energy, so counts and shares are approximate.", "A shell's centre is the mean energy of the middle 80% of its filled states, over all its element's atoms, and its marks are the means around their 10% and 90% points. Its count includes its share of the bonds, so a formally empty shell has one too.", "What a shell has below the lowest energy that is counted, as in the 2s bands of N, O and F, is left out, so its count can be short.", "Energies are from the valence-band top, and states are counted down to −12 eV, or −17 for Rb 4p and Ge 4s. A shell may have gaps between its marks, so its centre is a mean and needn't be a level. Weight in a distant band can pull a mark far out, and the centre too.", "The shares of the highest filled and the lowest empty state are means over any states that are degenerate with them. Those within 0.3 eV can differ, since a flatter band nearby can outweigh that state.", "These states are calculated without spin–orbit coupling, which would split I 5p and Rb 4p.", "The remaining notes are on the crystal's structure and ground state.", "The gap in r²SCAN is typically 20 to 30% too narrow, by our tests."], "caution": "Some of these results are doubtful; see the notes after them.", "values": {"filled_shells": {"Rb 4p": {"electrons_per_atom": 6.0, "centre_eV": -7.43, "lower_mark_eV": -7.5, "upper_mark_eV": -6.9}, "Ge 4s": {"electrons_per_atom": 0.6, "centre_eV": -7.28, "lower_mark_eV": -11.1, "upper_mark_eV": -5.6}, "Ge 4p": {"electrons_per_atom": 1.0, "centre_eV": -4.11, "lower_mark_eV": -7.0, "upper_mark_eV": -2.3}, "I 5p": {"electrons_per_atom": 1.5, "centre_eV": -5.55, "lower_mark_eV": -6.6, "upper_mark_eV": -4.2}, "O 2p": {"electrons_per_atom": 4.9, "centre_eV": -1.91, "lower_mark_eV": -5.9, "upper_mark_eV": -0.2}}, "shares_within_0.3_eV_of_the_valence_band_top_percent": {"O 2p": 98, "the rest": 2}, "shares_within_0.3_eV_of_the_conduction_band_bottom_percent": {"O 2p": 49, "Ge 4s": 5, "the rest": 47}, "shares_of_the_highest_filled_state_percent": {"O 2p": 98, "the rest": 2}, "shares_of_the_lowest_empty_state_percent": {"O 2p": 44, "Ge 4s": 5, "the rest": 51}}, "structure": {"cell": {"a": 5.035, "c": 6.434}, "sites": [["Rb", "1a", 0, 0, 0], ["Ge", "1d", "1/3", "2/3", 0.5], ["I", "1f", "2/3", "1/3", 0.5], ["O", "6l", 0.3835, 0.002, 0.6663]], "relaxed_in": "r²SCAN", "starting_structure": "a calculated one from the Materials Project"}, "ground_state": {"method": "r²SCAN", "program": "our DFT code", "energy_above_hull_meV_per_atom": 19, "magnetic_order": "none"}, "notes_on_the_results": {"notes": ["The highest energy at which Rb 4p holds most of the states is −7.30 eV, and the next band begins 0.15 eV above that.", "The rest of the states lies in shells that aren't named, such as most elements' outer s, or in no orbital, as between the atoms. At the conduction-band bottom it is so large that the named shells are a poor description. Most metals' empty p shells aren't projected on, so their neighbours' counts and shares take in part of that weight."]}, "run_times": {"this_property": ["Our DFT code, r²SCAN single point with density of states (9 atoms, 144 k-points, 1,521-point k-mesh for the density of states): 12 s on 16 vCPUs (AMD EPYC)."]}}